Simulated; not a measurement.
{"formula": "Ta3AlC2", "space_group": "P6_3/mmc", "property": "core-level shift in X-ray photoemission", "of": {"line": "Ta 4f", "reference": "tantalum, in space group 229"}, "method": {"name": "r²SCAN without spin–orbit coupling, with a core electron lifted to the Fermi level on one atom in a supercell of 108 atoms, and the valence electrons relaxed (ΔSCF). Our own script subtracts the reference crystal's result", "program": "VASP 6.6.1", "known_error": "In our tests on 43 lines of metals it missed the measured shifts by 0.3 eV on average, and Pd's and Pt's in intermetallics were about 0.6 too high."}, "notes": ["The sites of Ta are numbered as the structure lists them, and a value without a site is the mean over its atoms.", "A positive shift is a higher binding energy than the reference's. The initial-state part is from the level's depth in the ground state, and the screening part is positive where the hole is screened less well than in the reference. Satellites, vibrations and surfaces are left out.", "The level's depth is from the crystal's own cell, and the screening part from two runs of the supercell with the same settings, with the hole and without. There the hole's atom is a species of its own, and the others may have softer PAW files.", "The reference was calculated at its measured structure."], "structure": {"cell": {"a": 3.088, "c": 19.189}, "sites": [["Ta", "2a", 0, 0, 0], ["Ta", "4f", "1/3", "2/3", 0.1342], ["Al", "2b", 0, 0, 0.25], ["C", "4f", "1/3", "2/3", 0.5682]], "relaxed_in": "r²SCAN", "starting_structure": "a measured one from the Crystallography Open Database"}, "values": {"binding_energy_from_the_fermi_level_eV": 23.14, "binding_energy_shift_eV": 1.54, "initial_state_part_eV": 1.33, "screening_part_eV": 0.21, "binding_energy_from_the_fermi_level_by_site_eV": {"Ta1": 23.64, "Ta2": 22.9}, "binding_energy_shift_by_site_eV": {"Ta1": 2.04, "Ta2": 1.3}, "initial_state_part_by_site_eV": {"Ta1": 1.71, "Ta2": 1.14}, "screening_part_by_site_eV": {"Ta1": 0.32, "Ta2": 0.16}, "counted_from": "the Fermi level", "reference_counted_from": "the Fermi level"}, "ground_state": {"method": "r²SCAN", "program": "our DFT code", "energy_above_hull_meV_per_atom": 0, "magnetic_order": "none"}, "run_times": {"this_property": ["VASP, r²SCAN ground state with its core levels, 2 runs: 19 s (1 atom, 23×23×23 k-mesh) and 2.3 min (12 atoms, 768 k-points) on 16 vCPUs.", "VASP, r²SCAN ΔSCF core-level binding energy from a ground state and a core-hole run, 3 runs: from 5.0 min (27 atoms, 4×4×4 k-mesh) to 69 min (108 atoms, 32 k-points) on 16 vCPUs, summing to 1.7 h.", "Together these used 28 vCPU-hours.", "Its runs, timed or not, include those on its reference."]}}